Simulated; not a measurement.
{"property": "XPS core-level shifts at a defect", "host": "zinc-blende InP", "formula": "InP", "space_group": "F-43m", "defect": "a vacancy of P next to an interstitial H", "symbol": "v_P–H_i(+2)", "charge": 2, "series": ["Core-level shifts of the host's atoms around an interstitial guest next to a vacancy of P in zinc-blende InP"], "method": "Every value is calculated by DFT, and not measured, in the plane-wave PAW program VASP 6.6.1. The cell has 216 sites, on a lattice from r²SCAN in our DFT code, with one mean-value k-point, a cutoff of 320 eV and the PAW files H, In and P_GW. The In that gets a hole has In_d instead, whose d shell is in the valence, both with the hole and without, but not in the relaxation or the table of atoms. The start is the lowest state of this charge in an earlier search of many sites, shapes and spins, in r²SCAN and HSE06. Its relaxation is in the meta-GGA r²SCAN, as a closed shell. That state's bonds, charges and core levels are used to choose at most three atoms, within 5.5 Å of the defect. On that structure, r²SCAN, the screened hybrid HSE06 and the GGA PBEsol give each one's binding energy as the difference of two total energies (ΔSCF), without and with a whole core hole. Its electron leaves the cell, the valence electrons relax, and the atoms and the other core electrons are held. The hole has no spin, and there is no spin–orbit coupling. Such an energy holds a constant of the PAW file, so only its shift is given, from a reference in the same supercell. Our own code aligns each cell with the perfect one by its far atoms' core levels, and takes out the potential of a charged defect's images, as Kumagai and Oba's point charges (Phys. Rev. B 89, 195205) in the crystal's calculated static permittivity. Bader charges are from critic2, with the smooth valence density summed in the whole density's basins, so they can differ from all-electron ones. The warm-ups start from neutral atoms' density, which in a charged cell draws a harmless warning from VASP's mixer (BRMIX).", "definitions": "A positive shift is to a higher binding energy. It's that between two peaks of one sample, with one Fermi level, in the limit of few defects. A defect that moves the Fermi level also moves all the peaks together, which isn't counted. A charged defect's own potential is counted, with no screening by free carriers or by a nearby defect of the other sign. The initial-state part is from the Kohn–Sham core level in the ground state, and the screening part is the rest, which is negative where the electrons screen the hole better than at the reference. The final state is the one that an SCF with a closed shell reached, and there are no satellites, widths or intensities. Few atoms lie beside a dilute defect, so a shift doesn't show that its peak could be seen. A small v is a vacancy.", "lab_check": "This method missed its lab check, whose mark was a mean miss of 25%. On 36 shifts of a host's atom with one or two known bonds changed, r²SCAN's mean miss was 0.63 eV, or 56% of the measured shifts' mean size (59% in HSE06 and 52% in PBEsol). Of the 34 that were measured at 0.3 eV or more, it gave 33 the right sign and 1 almost no shift, but it gave the smaller shift of Si–H in silicon the wrong sign. All are lines of O, C, Si, Ge or As, so no metal's line was checked, and none was measured at a lone defect in a bulk crystal. They are of the same bond at a surface, at an interface or in a film, where its strain, screening and charge differ. Our shift was too large in 13 of the 14 where our defect was charged (mostly O–H), and too small in 15 of the 22 where it was neutral. On 6 shifts between two forms of a guest, mostly in heavily doped or implanted samples, r²SCAN's mean miss was 2.55 eV (89%), with every sign right. Most of that miss is from two shifts in SiO₂ between forms of opposite charge, which it made about 2.5 times too large.", "known_error": "In our tests in r²SCAN, a cell about twice as large moved 35 shifts at 16 charged defects by a mean 0.02 eV (1.5% of their mean size) and at most 0.08, and 12 shifts at 6 neutral ones by a mean 0.04 eV (6%) and at most 0.15, at a deep defect in silicon. A cutoff of 600 eV with harder PAW files for the light elements moved 20 shifts by a mean 0.01 eV (0.7%). Like atoms' core levels in the perfect cells differ by up to 0.04 eV, and mostly by under 0.01, so a shift of under 0.1 eV means little. Searching 61 defects again, with three times the random moves, found a lower state at 7 of their 183 stable charges (4%).", "notes": ["H has no core level.", "With one k-point, atoms that should be alike beside a deep defect in silicon can differ in their places and shifts, and the most shifted of them is the one given. This host's narrow gap probably gives it the same error.", "In our tests on a few gas molecules, the frozen core of this PAW file for P made P 2p shifts about 8% larger than all-electron ΔSCF's in PySCF."], "lines": [{"line": "In 3d", "atom": "In2", "which": "the In whose bonds the defect changes most, or one of several such, which is on or near a site of its own, 1.9 Å from the nearest part of the defect", "neighbours_in_r²SCAN": "1 H at 1.86 Å and 3 P at 2.56 Å", "Bader_charge_in_r²SCAN_e": 0.84, "against": "the line of In in the perfect crystal", "shift_eV": {"r²SCAN": 0.53, "HSE06": 0.55, "PBEsol": 0.49}, "agreement_between_methods": "The three methods agree on the sign. They span 0.06 eV, or 11% of their mean size.", "parts_in_r²SCAN_eV": {"initial_state": 0.49, "screening": 0.04}, "alignment_and_images_included_in_r²SCAN_eV": 0.31, "reference_sites_in_r²SCAN": [{"neighbours": "4 P at 2.56 Å", "Bader_charge_e": 0.82}]}, {"line": "P 2p", "atom": "P10", "which": "of the P at and around the defect, the one with the largest initial-state shift, which is on or near a site of its own, 4.2 Å from the nearest part of the defect", "neighbours_in_r²SCAN": "4 In at 2.51 to 2.60 Å", "Bader_charge_in_r²SCAN_e": -0.81, "against": "the line of P in the perfect crystal", "shift_eV": {"r²SCAN": 0.62, "HSE06": 0.65, "PBEsol": 0.58}, "agreement_between_methods": "The three methods agree on the sign. They span 0.07 eV, or 11% of their mean size.", "parts_in_r²SCAN_eV": {"initial_state": 0.65, "screening": -0.03}, "alignment_and_images_included_in_r²SCAN_eV": 0.29, "reference_sites_in_r²SCAN": [{"neighbours": "4 In at 2.56 Å", "Bader_charge_e": -0.82}]}, {"line": "In 3d", "atom": "In5", "which": "of the In at and around the defect, the one with the largest initial-state shift, which is on or near a site of its own, 3.0 Å from the nearest part of the defect", "neighbours_in_r²SCAN": "3 P at 2.50 to 2.51 Å", "Bader_charge_in_r²SCAN_e": 0.79, "against": "the line of In in the perfect crystal", "shift_eV": {"r²SCAN": 1.04, "HSE06": 1.12, "PBEsol": 0.94}, "agreement_between_methods": "The three methods agree on the sign. They span 0.18 eV, or 17% of their mean size.", "parts_in_r²SCAN_eV": {"initial_state": 1.06, "screening": -0.02}, "alignment_and_images_included_in_r²SCAN_eV": 0.3, "reference_sites_in_r²SCAN": [{"neighbours": "4 P at 2.56 Å", "Bader_charge_e": 0.82}]}], "structure_in_r²SCAN": {"shape": "One H lies between the sites, with 1 In at 1.86 Å. A 4-fold site of P is empty, 0.56 Å from the H.", "largest_force_eV_per_Å": 0.03, "triplet_above_the_closed_shell_at_this_structure_and_k_point_eV": 1.55, "nearest_and_most_shifted_atoms": {"columns": "atom, x, y and z (Å from the defect's middle), Bader charge (e), and initial-state shift (eV; In 3d and P 2p) from its own site in the perfect crystal, or for one of the defect's own atoms from its reference. The initial-state shifts of In are rough here, with the d shell frozen, which has moved them by up to 0.6 eV, or more than their size", "rows": ["H1 0.152 0.163 -0.171 -0.41 –", "In2 1.240 1.237 -1.235 +0.84 +0.52", "In3 -1.839 -1.847 -1.553 +0.78 +1.12", "In4 -1.844 1.563 1.858 +0.78 +1.12", "In5 1.583 -1.869 1.875 +0.79 +1.14", "P6 -0.139 2.764 -2.757 -0.81 +0.39", "P7 2.769 -0.150 -2.752 -0.81 +0.40", "P8 2.765 2.755 0.156 -0.81 +0.41", "P9 -3.104 -3.116 0.205 -0.81 +0.65", "P10 -3.106 -0.197 3.126 -0.81 +0.65", "P11 -0.186 -3.124 3.132 -0.81 +0.64", "P12 -0.102 2.816 3.140 -0.80 +0.61", "P13 -0.100 -3.131 -2.809 -0.80 +0.61", "P14 2.830 -0.113 3.142 -0.80 +0.60", "P15 -3.123 -0.110 -2.811 -0.80 +0.59", "P16 -3.124 2.819 0.118 -0.80 +0.60"]}, "primitive_cell_Å": ["2.9534 -2.9534 0.0000", "-2.9534 0.0000 -2.9533", "2.9534 2.9534 0.0000"], "supercell_matrix": [[-3, -6, -3], [-3, 0, 3], [-3, 0, -3]], "nearest_image_Å": 17.7}, "run_times": ["r²SCAN relaxation in VASP, with core levels and a triplet's single point (216 atoms): 2,229 s on 16 vCPUs (AMD EPYC).", "r²SCAN relaxation of the perfect cell in VASP, with core levels (216 atoms): 286 s on 16 vCPUs (Intel Xeon).", "r²SCAN single point in VASP, and its Bader charges in critic2, 2 runs (216 atoms): 446 to 606 s each on 16 vCPUs (AMD EPYC).", "r²SCAN single points without a core hole and with each, in VASP, from a semilocal warm-up, 5 runs (216 atoms): 763 to 1,132 s each on 16 vCPUs (AMD EPYC, Intel Xeon).", "HSE06 single point without a core hole, in VASP, from a semilocal warm-up, 5 runs (216 atoms): 1,426 to 2,700 s each on 16 vCPUs (AMD EPYC).", "HSE06 single point with a core hole, in VASP, from a semilocal warm-up, 5 runs (216 atoms): 1,570 to 2,738 s each on 16 vCPUs (AMD EPYC).", "PBEsol single points without a core hole and with each, in VASP, from a semilocal warm-up, 5 runs (216 atoms): 291 to 674 s each on 16 vCPUs (AMD EPYC, Intel Xeon).", "PBEsol single point without a core hole, in VASP, from a semilocal warm-up (216 atoms): 126 s on 16 vCPUs (Intel Xeon)."]}